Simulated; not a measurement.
{"formula": "Mg3(PO4)2", "space_group": "P2_1/c", "property": "elastic stiffness", "method": {"name": "r²SCAN, from the stresses under strains of about 1% with the atoms relaxed, at 0 K", "program": "dft", "known_error": "In our tests of r²SCAN on semiconductors and insulators without moments, the bulk modulus was typically 6% from the measured one (167 crystals), and the shear modulus 4%, mostly too high (57)."}, "notes": ["The constants are the independent ones, in Voigt's notation, with x along a and y in the plane of a and b.", "The first three moduli are a polycrystal's, as Hill's means of Reuss's and Voigt's bounds, and they give the sound speeds and the Debye temperature. The hydrostatic bulk modulus is a single crystal's, in the limit of zero pressure. The minimum conductivity is Cahill's estimate of what vibrations alone would carry in the same solid fully disordered, at high temperature, and isn't the crystal's.", "An elastically stable crystal can still have unstable vibrations.", "The remaining notes are on the crystal's structure and ground state.", "The gap in r²SCAN is typically 20 to 30% too narrow, by our tests."], "values": {"bulk_modulus_GPa": 93.3, "shear_modulus_GPa": 60.2, "young_modulus_GPa": 149, "poisson_ratio": 0.23, "elastically_stable": true, "elastic_constants_GPa": {"C11": 162, "C12": 42.6, "C13": 64.3, "C22": 221, "C23": 55.0, "C33": 167, "C44": 73.1, "C55": 60.7, "C66": 49.7, "C15": -26.3, "C25": -12.5, "C35": -18.8, "C46": -13.7}, "density_g_per_cm3": 3.06, "hydrostatic_bulk_modulus_GPa": 89.6, "bulk_modulus_bounds_GPa": [89.6, 97.1], "shear_modulus_bounds_GPa": [57.8, 62.6], "universal_anisotropy_index": 0.5, "bulk_over_shear_modulus": 1.55, "young_moduli_along_x_y_z_GPa": [130, 199, 133], "linear_compressibilities_along_x_y_z_per_TPa": [4.52, 2.94, 3.7], "longitudinal_sound_speed_km_per_s": 7.53, "transverse_sound_speed_km_per_s": 4.43, "mean_sound_speed_km_per_s": 4.91, "debye_temperature_K": 658, "minimum_lattice_thermal_conductivity_W_per_m_K": 1.8}, "measured": ["Measured: bulk modulus 81.6 GPa (chopinite (Mg-sarcopside), Mg3(PO4)2-II, powder, 300 K, synchrotron energy-dispersive XRD).", "Measured: density 2.76 g/cm³ (farringtonite, calculated from X-ray cell)."], "structure": {"cell": {"a": 5.899, "b": 4.735, "c": 10.198, "beta": 90.6}, "sites": [["Mg", "2a", 0, 0, 0], ["Mg", "4e", 0.2614, 0.0121, 0.7228], ["P", "4e", 0.2444, 0.5756, 0.903], ["O", "4e", 0.033, 0.7306, 0.8384], ["O", "4e", 0.2249, 0.2454, 0.3957], ["O", "4e", 0.2437, 0.6876, 0.0445], ["O", "4e", 0.442, 0.6911, 0.8231]], "relaxed_in": "r²SCAN", "starting_structure": "a calculated one from the Materials Project"}, "ground_state": {"method": "r²SCAN", "program": "dft", "energy_above_hull_meV_per_atom": 0, "magnetic_order": "none"}, "run_times": {"this_property": ["r²SCAN relaxation in a fixed cell for the elastic constants, 9 runs (26 atoms, 72 k-points): from 10 s (2 steps) to 26 s (5 steps) on 16 vCPUs (AMD EPYC), summing to 3.0 min."]}}